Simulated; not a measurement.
{"formula": "BaAg5In", "space_group": "I-4m2", "property": "relaxed structure and formation energy", "method": {"name": "r²SCAN", "program": "dft", "known_error": "On alloys and other crystals with few anions or none in our tests, it missed measured formation enthalpies by 0.05 eV per atom and volumes by 1.5% on average. Its competing phases and elements may have used any of our builds. Put on one zero, their energies agreed within 0.13 meV per atom in nine of ten, but about one magnetic run in fifty ended in another state."}, "notes": ["A learned potential took the relaxation's first steps, and DFT finished it. No distortion of lower symmetry was looked for, except any that an order of spins or orbitals brings, so the crystal may be unstable against one.", "The hull is built from a list of measured and predicted phases of these elements, in the same method. Most of those were relaxed by a learned potential and then loosely by DFT, which in a few left the potential's cell as it was.", "In our tests the cohesive energies of 22 transition metals missed by 0.4 eV per atom on average, and a compound carries its elements' errors in proportion.", "The states at the Fermi level are averaged over about 0.1 eV.", "A label such as Ag1 counts that element's sites, in the structure's order.", "The formation energy is relative to bcc Ba, fcc Ag and tetragonal In."], "structure": {"cell": {"a": 7.36, "c": 5.665}, "sites": [["Ba", "2a", 0, 0, 0], ["Ag", "2c", 0, 0.5, 0.25], ["Ag", "8g", 0.3094, 0.3094, 0], ["In", "2d", 0, 0.5, 0.75]], "relaxed_in": "r²SCAN", "before_relaxation": {"source": "a calculated one, made by putting other elements into a structure from the Materials Project or the Crystallography Open Database and relaxing it with the learned potential PET-OMat", "space_group": "I-4m2", "cell": {"a": 7.496, "c": 5.668}, "sites": [["Ba", "2a", 0, 0, 0], ["Ag", "2c", 0, 0.5, 0.25], ["Ag", "8g", 0.3098, 0.3098, 0], ["In", "2d", 0, 0.5, 0.75]]}}, "values": {"formation_energy_eV_per_atom": -0.186, "energy_above_hull_meV_per_atom": 27, "cohesive_energy_eV_per_atom": 2.87, "band_gap_eV": 0.0, "states_at_fermi_level_per_eV_per_atom": 0.31, "unenhanced_sommerfeld_coefficient_mJ_per_K2_per_mol_of_atoms": 0.74, "density_g_per_cm3": 8.56, "volume_Å3_per_atom": 21.92, "magnetic_order": "none", "dimensions_of_bonding": 3, "is_polar": false, "nearest_neighbours_Å": {"Ag–Ag": 2.81, "Ag–In": 2.83, "Ba–Ag": 3.22}, "neighbours": {"Ba": "12 Ag (4 at 3.22 and 8 at 3.46 Å)", "Ag1": "2 In at 2.83 Å and 8 Ag at 3.03 Å", "Ag2": "6 Ag (2 at 2.81, 2 at 3.03 and 2 at 3.09 Å), 2 In at 3.03 Å and 3 Ba (1 at 3.22 and 2 at 3.46 Å)", "In": "10 Ag (2 at 2.83 and 8 at 3.03 Å)"}, "shortest_distances_of_other_pairs_Å": {"Ba–In": 3.94}, "lowest_mixture_of_other_formulas": [{"formula": "BaAg13", "space_group": "Fm-3c", "share_of_atoms": 0.625, "formation_energy_eV_per_atom": -0.075, "structure_is_by_analogy": true}, {"formula": "BaIn2", "space_group": "Imma", "share_of_atoms": 0.214, "formation_energy_eV_per_atom": -0.655, "structure_is_from": "the Materials Project"}, {"formula": "BaAg5", "space_group": "P6/mmm", "share_of_atoms": 0.161, "formation_energy_eV_per_atom": -0.164, "structure_is_from": "the Materials Project"}], "energy_above_that_mixture_meV_per_atom": 27}, "notes_on_the_results": {"notes": ["Another structure of this formula, one from Alexandria in space group Pnma, lies 27 meV per atom below the crystal. That structure has a formation energy of −0.213 eV per atom and 22.3 Å³ per atom, and is listed with 28 atoms in its primitive cell. On its own mesh of k-points, that structure's gap is zero in r²SCAN.", "No lower state came from starting with parallel spins."]}, "run_times": {"relaxation_and_ground_state": ["The learned potential PET-MAD, first guess at the structure, which DFT may not use (7 atoms): 12 s on 4 vCPUs (AMD EPYC).", "r²SCAN single point, 5 runs (7 atoms): from 9 s (256 k-points, light settings) to 22 s (9×9×9 k-mesh) on 4 vCPUs (AMD EPYC), summing to 84 s.", "r²SCAN relaxation (7 atoms, 256 k-points, 5 steps): 20 s on 4 vCPUs (AMD EPYC).", "r²SCAN single point with band energies (7 atoms, 7×7×7 k-mesh, bands at 149 k-points): 41 s on 4 vCPUs (AMD EPYC).", "Together these used 10 vCPU-minutes."]}}